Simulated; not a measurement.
{"formula": "ScZrIrPt", "space_group": "F-43m", "property": "Mössbauer parameters", "of": {"nucleus": "193Ir"}, "method": {"name": "r²SCAN", "program": "dft", "known_error": "In our tests its isomer shifts missed 7 measured ones by 0.12 mm/s on average, of a range of 2.5, but none was in an alloy."}, "notes": ["The parameters are for atoms at rest. They are calculated with harder PAW data than usual. Velocities are for the γ ray of 73 keV.", "The isomer shift is against Ir metal, from the density at the nucleus by a straight line that is fitted to the measured shifts of 7 sites. So few sites make the known error itself unsure, and five of them are complex ions, which we calculated in salts of our own choice.", "The values leave out spin–orbit coupling."], "structure": {"cell": {"a": 6.577}, "sites": [["Sc", "4a", 0, 0, 0], ["Zr", "4b", 0.5, 0.5, 0.5], ["Ir", "4c", 0.25, 0.25, 0.25], ["Pt", "4d", 0.75, 0.75, 0.75]], "relaxed_in": "r²SCAN", "starting_structure": "a calculated one from the Alexandria database"}, "values": {"sites": {"Ir": {"isomer_shift_mm_per_s": 1.82, "quadrupole_splitting_mm_per_s": 0}}}, "ground_state": {"method": "r²SCAN", "program": "dft", "energy_above_hull_meV_per_atom": 112, "magnetic_order": "none"}, "notes_on_the_results": {"notes": ["By Löwdin's projections, Ir's d orbitals hold 8.11 electrons. These counts move charge from anions to cations, so they compare only between sites with like neighbours, and to about 0.03 electron."]}, "run_times": {"this_property": ["r²SCAN single point with electric field gradients, 2 runs (4 atoms, 800 eV cutoff): 48 s (18×18×18 k-mesh) and 64 s (24×24×24 k-mesh) on 4 vCPUs (AMD EPYC).", "r²SCAN single point (4 atoms, 14×14×14 k-mesh): 14 s on 4 vCPUs (AMD EPYC).", "Together these used 8.4 vCPU-minutes."]}}